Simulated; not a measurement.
{"formula": "RbLiGa2Cl8", "space_group": "R-3", "property": "spin–orbit splittings at the band edges", "method": {"name": "r²SCAN with spin–orbit coupling", "program": "dft", "known_error": "In our tests on 11 semiconductors with no atom heavier than tellurium, r²SCAN's split-off energies were typically 5% under the measured ones (in Carrier and Wei, arXiv:cond-mat/0403409), while its gaps are usually too narrow, and its spin splittings have had only one test against measurement (Sakano et al., arXiv:1205.3005)."}, "notes": ["The bands, and so the gap, were made self-consistent with spin–orbit coupling, with no atom moved.", "The crystal has an inversion, which with time reversal keeps every level twofold, so no band's spins are split.", "The remaining notes are on the crystal's structure and ground state.", "The gap of a halide in r²SCAN+rVV10 is typically 25 to 35% too narrow, by our tests."], "caution": "Some of these results are doubtful; see the notes after them.", "structure": {"cell": {"a": 6.238, "c": 26.666}, "sites": [["Rb", "3a", 0, 0, 0], ["Li", "3b", 0, 0, 0.5], ["Ga", "6c", 0, 0, 0.2471], ["Cl", "6c", 0, 0, 0.329], ["Cl", "18f", 0.0004, 0.3294, 0.8898]], "relaxed_in": "r²SCAN+rVV10", "starting_structure": "a calculated one from the Alexandria database"}, "values": {"r²SCAN_gap_without_the_coupling_eV": 5.24, "r²SCAN_gap_with_the_coupling_eV": 5.21, "valence_top_at": "Γ", "conduction_bottom_at": "Γ", "valence_spin_splitting_meV": 0, "valence_spin_splitting_coefficient_α_eV_Å": 0, "conduction_spin_splitting_meV": 0, "conduction_spin_splitting_coefficient_α_eV_Å": 0}, "ground_state": {"method": "r²SCAN+rVV10", "program": "dft", "energy_above_hull_meV_per_atom": 0, "magnetic_order": "none"}, "notes_on_the_results": {"notes": ["Without the coupling, the valence edge at Γ has three levels within 65 meV. With it, the second pair of levels there lies 33 meV lower than the first, and the third 132 meV lower. The closest fit to one threefold level has a split-off energy of 100 meV. That doesn't count as a value, since without the coupling another level lies only 94 meV beyond them, and may be among those pairs.", "Without the coupling, the conduction edge isn't a threefold level that lies clear of the other bands, so it gets no split-off energy."]}, "run_times": {"this_property": ["r²SCAN single point, 2 runs (12 atoms): 6 s (32 k-points) and 8 s (196 k-points) on 4 vCPUs.", "r²SCAN single point with band energies, 2 runs (12 atoms, 32 k-points): 14 s (bands at 40 k-points) and 16 s (bands at 50 k-points) on 4 vCPUs (Intel Xeon).", "r²SCAN+SOC single point with band energies (12 atoms, 32 k-points, with a search for the band edges over many further k-points): 4 s on 16 vCPUs (AMD EPYC).", "Together these used 4.0 vCPU-minutes."]}}